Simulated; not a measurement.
{"formula": "Sc3Ni2Sn4", "space_group": "C2/m", "property": "Mössbauer parameters", "of": {"nucleus": "119Sn"}, "method": {"name": "r²SCAN", "program": "dft", "known_error": "In our tests its isomer shifts missed 27 measured ones by 0.12 mm/s on average, and its splittings were typically a quarter off, and too large for tin(II)."}, "notes": ["The parameters are for atoms at rest. Velocities are for the γ ray of 23.87 keV. The splitting has the sign of eQVzz, for the excited level's tabulated quadrupole moment Q of −132 mb (Stone, IAEA, INDC(NDS)-0833, 2021). A site's number counts its element's sites in the structure's order.", "The isomer shift is against CaSnO₃ or SnO₂, from the density at the nucleus by a straight line that is fitted to the measured shifts of 27 sites. How well it ranks similar crystals hasn't been tested.", "Spin–orbit coupling is left out, which can move the gradients at and beside Sn. In our tests it moved some heavy elements' by next to nothing, and Bi's in Bi₂Se₃ by over half."], "structure": {"cell": {"a": 10.972, "b": 4.237, "c": 8.202, "beta": 106}, "sites": [["Sc", "2a", 0, 0, 0], ["Sc", "4i", 0.3655, 0, 0.3186], ["Ni", "4i", 0.2925, 0, 0.6025], ["Sn", "4i", 0.0774, 0, 0.378], ["Sn", "4i", 0.302, 0, 0.9162]], "relaxed_in": "r²SCAN", "starting_structure": "a guess, made by putting other elements into a known structure and scaling its cell"}, "values": {"sites": {"Sn1": {"isomer_shift_mm_per_s": 1.74, "quadrupole_splitting_mm_per_s": -1.28, "Vzz_1e21_V_per_m2": 15.5, "asymmetry": 0.02, "Vzz_axis": "at 68° to its shortest bond (to Ni)"}, "Sn2": {"isomer_shift_mm_per_s": 1.93, "quadrupole_splitting_mm_per_s": 1.53, "Vzz_1e21_V_per_m2": -17.6, "asymmetry": 0.57, "Vzz_axis": "at 40° to its shortest bond (to Ni)"}}, "mean_isomer_shift_mm_per_s": 1.83}, "ground_state": {"method": "r²SCAN", "program": "dft", "energy_above_hull_meV_per_atom": 40, "magnetic_order": "none"}, "notes_on_the_results": {"notes": ["By Löwdin's projections, Sn1's valence shell holds 1.44 s and 3.22 p electrons, of which the p orbital along the axis of Vzz holds 0.93 electrons, and the two across it 1.14 each on average; Sn2's valence shell holds 1.44 s and 3.09 p electrons, of which the p orbital along the axis of Vzz holds 1.21 electrons, and the two across it 0.94 each on average. These counts move charge from anions to cations, so they compare only between sites with like neighbours, and to about 0.03 electron. In our tests such counts followed large changes of a gradient, but not always those of about 10%. In a few test crystals an s electron was worth about +3.6 mm/s of shift, and a p electron −0.4."]}, "run_times": {"this_property": ["r²SCAN single point with electric field gradients, 2 runs (9 atoms): 20 s (1,200 k-points) and 48 s (2,400 k-points) on 16 vCPUs (AMD EPYC).", "r²SCAN single point (9 atoms, 480 k-points): 15 s on 16 vCPUs (AMD EPYC).", "Together these used 22 vCPU-minutes."]}}